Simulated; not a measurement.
{"formula": "MgCo3C", "space_group": "Pm-3m", "property": "relaxed structure and formation energy", "method": {"name": "r²SCAN", "program": "dft", "known_error": "On magnetic metals in our tests, it missed measured formation enthalpies by 0.08 eV per atom and volumes by 2% on average."}, "notes": ["A learned potential took the relaxation's first steps, and DFT finished it. No distortion of lower symmetry was looked for, except any that an order of spins or orbitals brings, so the crystal may be unstable against one.", "The hull is built from a list of measured and predicted phases of these elements, in the same method. Most of those were relaxed by a learned potential and then loosely by DFT, which in a few left the potential's cell as it was.", "In our tests the cohesive energies of 22 transition metals missed by 0.4 eV per atom on average, and a compound carries its elements' errors in proportion.", "The states at the Fermi level are averaged over about 0.1 eV.", "Our list of phases has no other structure of this formula, so none was compared.", "r²SCAN puts the magnetic metals Cr, Fe and Co too low in energy beside many of their compounds, so one that has been made can seem unstable, most of all where that element is among its competing phases. In our tests, the formation energies of CoSb, Co₂P, Zr₂Co, HfCo₂, FeGe, FeSi and Cr₃Si lay about 0.1 to 0.2 eV per atom above measured ones, but those of Pt's alloys with Cr or Fe (CrPt₃, FePt, FePt₃ and Fe₃Pt) lay about as far below.", "r²SCAN can give a metal moments that are too large, or that the real one lacks, and can choose the wrong order."], "caution": "Some of these results are doubtful; see the notes after them.", "values": {"formation_energy_eV_per_atom": 0.053, "energy_above_hull_meV_per_atom": 53, "cohesive_energy_eV_per_atom": 4.65, "band_gap_eV": 0.0, "states_at_fermi_level_per_eV_per_atom": 0.38, "unenhanced_sommerfeld_coefficient_mJ_per_K2_per_mol_of_atoms": 0.9, "density_g_per_cm3": 6.62, "volume_Å3_per_atom": 10.69, "magnetic_order": "antiferromagnetic", "kind_of_order_is_decided_in_this_method": true, "net_moment_μB_per_formula_unit": 0.0, "dimensions_of_bonding": 3, "is_polar": false, "nearest_neighbours_Å": {"Co–C": 1.88, "Mg–Co": 2.66}, "neighbours": {"Mg": "12 Co at 2.66 Å [cuboctahedron]", "Co": "2 C at 1.88 Å (180° apart), 4 Mg at 2.66 Å and 8 Co at 2.66 Å", "C": "6 Co at 1.88 Å [CCo₆ octahedron]"}, "shortest_distances_of_other_pairs_Å": {"Mg–Mg": 3.77}, "lowest_mixture_of_other_formulas": [{"formula": "Co", "share_of_atoms": 0.6}, {"formula": "C", "share_of_atoms": 0.2}, {"formula": "Mg", "share_of_atoms": 0.2}], "energy_above_that_mixture_meV_per_atom": 53}, "structure": {"cell": {"a": 3.767}, "sites": [["Mg", "1a", 0, 0, 0], ["Co", "3c", 0, 0.5, 0.5], ["C", "1b", 0.5, 0.5, 0.5]], "relaxed_in": "r²SCAN", "before_relaxation": {"source": "a calculated one from the Materials Project", "space_group": "Pm-3m", "cell": {"a": 3.762}, "sites": [["Mg", "1a", 0, 0, 0], ["Co", "3c", 0, 0.5, 0.5], ["C", "1b", 0.5, 0.5, 0.5]]}}, "notes_on_the_results": {"notes": ["The formation energy is relative to hcp Mg, ferromagnetic fcc Co (lower in r²SCAN than its usual form) and graphite.", "The relaxed crystal is itself among the listed phases, one from the Materials Project, and the Materials Project or the COD lists a sample in its space group.", "In its magnetic order, a distortion strains the crystal by up to 1.4%, which is averaged out in the structure that is given."]}, "run_times": {"relaxation_and_ground_state": ["r²SCAN single point, 11 runs: from 3 s (5 atoms, 864 k-points, light settings) to 82 s (10 atoms, 432 k-points, spin-polarised, light settings) on 4 vCPUs (AMD EPYC), summing to 5.7 min.", "r²SCAN single point (10 atoms, 1,024 k-points, spin-polarised): 15 s on 16 vCPUs (AMD EPYC).", "r²SCAN relaxation, 3 runs (5 atoms, 686 k-points, spin-polarised): from 23 s (4 steps) to 89 s (5 steps) on 4 vCPUs (AMD EPYC), summing to 2.4 min.", "r²SCAN relaxation (10 atoms, 384 k-points, spin-polarised, 5 steps): 47 s on 16 vCPUs (AMD EPYC).", "r²SCAN single point with band energies (10 atoms, 1,024 k-points, bands at 205 k-points, spin-polarised): 25 s on 16 vCPUs (AMD EPYC).", "Together these used 55 vCPU-minutes."]}}